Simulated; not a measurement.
{"formula": "TiCoIrZn", "space_group": "F-43m", "property": "magnetic ordering temperature, exchange couplings and magnons", "method": {"name": "r²SCAN linear response, with a classical Monte Carlo", "program": "The DFT code and UppASD 6.0.2"}, "notes": ["The spins are turned slightly, with all the electrons free to relax, and the energy is mapped on E = −Σ J e·e over pairs of unit vectors, so a positive J favours parallel spins.", "The model leaves out anisotropy, which can hold a collinear order against a small gain.", "The Curie–Weiss temperature is much rougher than an ordering temperature, and can have the wrong sign where couplings compete.", "A coupling's neighbours are the number of such pairs that an atom of its first site has, on average.", "The values leave out spin–orbit coupling.", "The remaining notes are on the crystal's structure and ground state.", "r²SCAN can give a metal moments that are too large, or that the real one lacks, and can choose the wrong order."], "caution": "Some of these results are doubtful; see the notes after them.", "values": {"neel_temperature_K": null, "mean_field_temperature_K": null, "curie_weiss_temperature_K": -154, "model_keeps_the_order": false, "magnon_bandwidth_meV": null, "mean_spins_by_hirshfeld_partitioning_μB": {"Co": 1.12}, "chief_couplings": [{"pair": "Co–Co", "distance_Å": 4.22, "neighbours": 12, "spins": "67% opposed", "J_meV": -4.92}, {"pair": "Co–Co", "distance_Å": 5.97, "neighbours": 2, "spins": "opposed", "J_meV": -5.28}, {"pair": "Co–Co", "distance_Å": 5.97, "neighbours": 4, "spins": "parallel", "J_meV": 3.3}, {"pair": "Co–Co", "distance_Å": 7.31, "neighbours": 8, "spins": "opposed", "J_meV": 0.89}, {"pair": "Co–Co", "distance_Å": 7.31, "neighbours": 8, "spins": "parallel", "J_meV": 0.61}, {"pair": "Co–Co", "distance_Å": 7.31, "neighbours": 8, "spins": "parallel", "J_meV": 0.34}, {"pair": "Co–Co", "distance_Å": 8.44, "neighbours": 8, "spins": "opposed", "J_meV": 0.59}, {"pair": "Co–Co", "distance_Å": 8.44, "neighbours": 4, "spins": "parallel", "J_meV": -0.32}, {"pair": "Co–Co", "distance_Å": 9.44, "neighbours": 24, "spins": "67% opposed", "J_meV": {"from": -0.23, "to": 0.65}}, {"pair": "Co–Co", "distance_Å": 11.94, "neighbours": 2, "spins": "parallel", "J_meV": -1.1}, {"pair": "Co–Co", "distance_Å": 11.94, "neighbours": 4, "spins": "parallel", "J_meV": 0.19}]}, "structure": {"cell": {"a": 5.968}, "sites": [["Ti", "4a", 0, 0, 0], ["Co", "4c", 0.25, 0.25, 0.25], ["Ir", "4d", 0.75, 0.75, 0.75], ["Zn", "4b", 0.5, 0.5, 0.5]], "relaxed_in": "r²SCAN", "starting_structure": "a calculated one from the Open Quantum Materials Database"}, "ground_state": {"method": "r²SCAN", "program": "dft", "energy_above_hull_meV_per_atom": 0, "magnetic_order": "antiferromagnetic"}, "notes_on_the_results": {"notes": ["In this calculation it is a metal. The spins of Co are given the atoms' own moments, by Hirshfeld's partitioning, since the DFT code's figure for the moment that turns with each is much smaller, or of the other sign. The magnons depend on that choice, and are rough.", "All of one atom's couplings add up to: Co +39.7 meV. In such a sum each counts as positive where it favours this order. The model fades them out between 12 and 24 Å, and each sum is of the faded ones, though the chief couplings are given whole. Pairs that the crystal's symmetry relates have different couplings in this order, which no Heisenberg model on a rigid lattice would give. One cause may be that the order strains the cell, so that the pairs' lengths differ from those listed by up to 0.05 Å. The couplings are therefore averaged for all but the magnons, and then add up to: Co +22.0 meV. In the model, parallel spins lie 31 meV per spin above this order, with the structure held.", "Cooled in UppASD, the model ends in a spiral or canted state, 1.2 meV per spin below this order. That gain is 9.5% of the cooled state's energy. In that state the Co–Co pairs at 4.22 Å that are opposed in this order have a mean cosine of −0.44, and the Co–Co pairs at 4.22 Å that are parallel in this order have a mean cosine of −0.08.", "In a classical Monte Carlo (UppASD) the cooled state orders at 40 K, against 93 K in mean field. Since that state isn't the collinear order that was calculated, neither of its temperatures is given as a value. Couplings from small turns may not hold so far from the calculated order, so they suggest only that turning some spins would lower it. Moments this small change their size as they turn, which the model leaves out, so the temperatures may be wrong by a factor of two or more.", "The response is on a k-mesh of 432 points, with a smearing of 0.1 eV.", "A metal's distant couplings converge slowly. In our test on 142 metals of up to 16 atoms, by the force theorem, a k-mesh 1.5 times as fine, with the couplings faded out by 36 Å, changed the mean-field temperature by a median 1%. It changed those stiffnesses and magnon speeds that we would give as values by a median 3%, and one in ten by over 14%, and it reversed the order's stability against small turns in 9 of the metals.", "The remaining notes are on the crystal's structure and ground state.", "In its magnetic order, a distortion strains the crystal by up to 0.7%, which is averaged out in the structure that is given."]}, "run_times": {"this_property": ["r²SCAN single point (16 atoms, 75 k-points, spin-polarised, light settings): 21 s on 4 vCPUs (AMD EPYC).", "r²SCAN single point with exchange couplings (16 atoms, 432 k-points, spin-polarised): 17 min on 16 vCPUs (Intel Xeon).", "UppASD, classical Heisenberg Monte Carlo temperature scan with the model's ground state and spin waves (4 spins and 2,120 couplings per cell, supercells of some thousands of spins): 17 min on 2 vCPUs (AMD EPYC).", "Together these used 5.0 vCPU-hours."]}}